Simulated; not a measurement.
{"formula": "NaMgSb", "space_group": "P4/nmm", "property": "band gap", "method": {"name": "HSE06, without phonons or spin–orbit coupling, but for the values that name the coupling", "program": "dft", "known_error": "In our tests on 150 semiconductors to which it gave 1 to 4 eV, HSE06 missed the measured gap by 0.3 eV on average, and was up to about 1 eV too narrow in ionic ones."}, "notes": ["HSE06's band edges were sought on its k-mesh, at points where the ground state's bands lie at or near their edges, and where its own levels pointed to a narrower gap. So a place that symmetry doesn't fix is usually taken from those bands, and is only rough.", "The change that spin–orbit coupling makes to the gap is from HSE06 made self-consistent with it.", "In our tests on 16 gaps under 4 eV, HSE06 with the coupling was 0.2 eV narrower than measured on average, and it can be 1 eV narrower in an ionic crystal.", "Coordinates of k are in the reciprocal axes of the conventional cell."], "structure": {"origin_choice": 2, "cell": {"a": 4.624, "c": 7.598}, "sites": [["Na", "2c", 0.25, 0.25, 0.3586], ["Mg", "2a", 0.75, 0.25, 0], ["Sb", "2c", 0.25, 0.25, 0.7736]], "relaxed_in": "r²SCAN+rVV10", "starting_structure": "a measured one from the Crystallography Open Database"}, "values": {"band_gap_eV": 1.59, "gap_type": "indirect", "valence_top_at": "near k = (0.17, 0, 0)", "conduction_bottom_at": "near k = (0.44, 0.44, 0)", "least_direct_gap_eV": 1.71, "least_direct_gap_at": "near k = (0, 0, 0.07)", "band_gap_with_spin_orbit_eV": 1.38, "least_direct_gap_with_spin_orbit_eV": 1.5}, "ground_state": {"method": "r²SCAN+rVV10", "program": "dft", "energy_above_hull_meV_per_atom": 0, "band_gap_eV": 1.46, "band_gap_with_spin_orbit_eV": 1.27, "magnetic_order": "none"}, "run_times": {"this_property": ["HSE06 single point with band energies, 2 runs (6 atoms): 9 s (32 k-points, bands at 3 k-points) and 17 s (108 k-points, bands at 7 k-points) on 16 vCPUs (AMD EPYC).", "HSE06+SOC single point with band energies (6 atoms, 32 k-points, bands at 3 k-points): 55 s on 16 vCPUs (AMD EPYC).", "Together these used 22 vCPU-minutes."]}}